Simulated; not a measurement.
{"formula": "BaTiO3", "space_group": "P4mm", "property": "the elastic constants, and the bulk, shear and Young's moduli", "method": {"name": "small strains, starting from the crystal as relaxed in revTPSS", "program": "VASP 6.6.1", "run_in": "revTPSS", "as_run": ["VASP strained the relaxed crystal, in revTPSS."], "in_general": "The cell is strained slightly along each independent direction, its atoms are relaxed, and the elastic constants are read from the stresses, in the ground state's own method and magnetic order. The moduli are Hill's means for a dense polycrystal at 0 K. They say how a perfect crystal gives at first, and nothing of when it yields or breaks. Our DFT code, VASP or ABINIT gives the forces and stresses, and our own scripts fit the constants to them. Outside our DFT code they also relax the atoms, and they correct VASP's stress for its cutoff."}, "notes": ["VASP strained the relaxed crystal, in revTPSS."], "caution": "Some of these results are doubtful; see the notes after them.", "values": {"bulk_modulus_in_GPa": null, "shear_modulus_in_GPa": null, "Young's_modulus_in_GPa": null}, "structure": {"cell": {"a": 3.985, "c": 4.051}, "sites": [["Ba", "1a", 0, 0, 0], ["Ti", "1b", 0.5, 0.5, 0.485], ["O", "1b", 0.5, 0.5, 0.0245], ["O", "2c", 0.5, 0, 0.515]], "relaxed_in": "revTPSS", "starting_structure": "a measured one from the Crystallography Open Database"}, "notes_on_the_results": {"notes": ["Stiffness: no reliable result. Two cells with opposite strains lie on average 0.33 meV per atom lower than they would if their stress were linear in the strain, so the stresses give no reliable elastic constants. That happens where the atoms are about to shift off their places, and any strain of that kind tips them.", "A linear fit to the stresses all the same gives, in GPa, C₁₁ = 298, C₁₂ = 101, C₁₃ = 89.2, C₃₃ = 155, C₄₄ = 100, C₆₆ = 126 (atoms relaxed under strains of about 1%, x along a and y in the plane of a and b). Hill's mean of those gives a bulk modulus of 138 GPa and a shear modulus of 92.0 GPa. These numbers may be far off, and don't count as results."]}, "run_times": {"this_calculation": ["The learned potential PET-OMat, finite-difference Hessian to precondition DFT's relaxation, 5 runs (5 atoms): 9 to 11 s each on 4 vCPUs (AMD EPYC), summing to 53 s.", "VASP, revTPSS relaxation in a fixed cell for the elastic constants, 2 runs (5 atoms, 250 k-points): 3.2 min (9 steps) and 7.8 min (13 steps) on 16 vCPUs.", "VASP, revTPSS relaxation in a fixed cell for the elastic constants, 3 runs (5 atoms, 250 k-points): from 70 s (1 step) to 3.9 min (4 steps) on 4 vCPUs (AMD EPYC), summing to 8.8 min.", "Together these used 3.6 vCPU-hours."]}}